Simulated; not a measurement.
{"formula": "Sb2Te2Se", "space_group": "R-3m", "property": "point defect", "of": {"defect": "Sn on Sb's site"}, "method": {"name": "HSE06 supercell at one k-point, with the atoms held where r²SCAN+rVV10 left them after a search in PBEsol, and corrected for its size", "program": "VASP 6.6.1, with our DFT code for the band gap and the permittivities, and pydefect 0.10.1 for the correction", "known_error": "Twenty donors' levels were 0.13 eV from measured ones on average, but the eight deeper than 0.1 eV were 0.3 off and the worst 1.2."}, "notes": ["Only the nearest neighbours are listed, so longer bonds may be left out.", "A shallow level's depth isn't the hybrid's own, since the model takes its mass and permittivity from the study in r²SCAN.", "The remaining notes are on the crystal's structure and ground state.", "The ground state's two gaps alone don't show whether spin–orbit coupling has inverted the bands.", "Without spin–orbit coupling, a narrow gap in r²SCAN+rVV10 of a compound of Sb, Te, Hg or Tl can be too wide as well as too narrow.", "With spin–orbit coupling a gap in r²SCAN+rVV10 is usually too narrow, unless the bands are inverted, so it needn't be nearer the real one than the gap without."], "caution": "Some of these results are doubtful; see the notes after them.", "values": {"host_band_gap_eV": 0.35, "stable_charges": [0, -1], "transition_levels": [{"charges": "0/-1", "above_valence_band_eV": 0.0, "below_conduction_band_eV": 0.35, "kind": "shallow acceptor"}]}, "structure": {"cell": {"a": 4.199, "c": 30.499}, "sites": [["Sb", "6c", 0, 0, 0.3919], ["Te", "6c", 0, 0, 0.218], ["Se", "3a", 0, 0, 0]], "relaxed_in": "r²SCAN+rVV10", "starting_structure": "a measured one from the Crystallography Open Database"}, "ground_state": {"method": "r²SCAN+rVV10", "program": "our DFT code", "energy_above_hull_meV_per_atom": 0, "magnetic_order": "none"}, "notes_on_the_results": {"notes": ["Charges from +1 to −1 were calculated, in a supercell of 50 atoms whose images lie 11.1 Å apart. There, at one mean-value k-point, away from Γ, VASP relaxed six defect structures with PBEsol, and then, with r²SCAN+rVV10, the best at each charge that the defect held. A relaxation stops, often at its first step in the second functional, once it is predicted to gain under 4 meV more in the first or 8 meV in the second, and that gain is counted. One that runs out of steps may have up to 50 meV left. The size correction (after Kumagai and Oba) uses a static permittivity of 20 to 151 by axis, from our DFT code's perturbation theory with r²SCAN. That functional gives this crystal a direct gap of only 0.21 eV, so the permittivity is a rough one, from a coarse k-mesh that avoids the points of high symmetry.", "VASP then ran HSE06 on three of the defect's structures and on the perfect cell, with the atoms held. Those are the states that were stable in r²SCAN or might become so, and the hybrid hasn't tested any other charge. The valence-band top is the perfect cell's highest level, moved by r²SCAN's step from its k-point to the true top, and the gap of 0.3 eV is HSE06's by our DFT code. These values leave out spin–orbit coupling, which narrows the ground state's gap by 0.11 eV.", "As the Fermi level rises through the gap, the defect's charge goes from 0 to −1. (0/−1) is shallow: no deeper state of its hole was found, and a hydrogen-like model with a calculated band mass of 0.15 free-electron masses binds it by under 0.01 eV. No positive state was found to be stable in the gap (though the crossing (+1/−1) lies only 0.12 eV inside the valence band).", "Counting from the valence-band top, the study from r²SCAN+rVV10's energies, in the same gap, has (0/−1) shallow, under 0.01 eV from the valence-band top by a hydrogen-like model.", "At a charge of −1, it has 3 Se at 3.04 Å and 3 Te at 3.05 Å, where Sb had 3 Te at 2.98 Å and 3 Se at 3.01 Å.", "The remaining notes are on the crystal's structure and ground state.", "Learned potentials relaxed some other structures of this formula and put them higher, and DFT didn't calculate them, so one may still be lower."]}, "run_times": {"this_property": ["Our DFT code, r²SCAN single point, 2 runs (5 atoms): 6 s (100 k-points) and 8 s (338 k-points) on 4 vCPUs (AMD EPYC).", "Our DFT code, r²SCAN single point with band energies, 4 runs (5 atoms): from 3 s (121 k-points, bands at 4 k-points) to 10 s (169 k-points, bands at 88 k-points) on 4 vCPUs (AMD EPYC), summing to 22 s.", "Our DFT code, HSE06 single point with band energies, 4 runs (5 atoms, 100 k-points): from 37 s (bands at 3 k-points) to 56 s (bands at 4 k-points) on 16 vCPUs (AMD EPYC), summing to 3.1 min.", "Our DFT code, r²SCAN DFPT permittivity and Born charges with their ground state (5 atoms, 64 k-points): 3.5 min on 4 vCPUs (AMD EPYC).", "Our DFT code, r²SCAN DFPT Γ-point phonons with their ground state (5 atoms, 64 k-points): 4.2 min on 4 vCPUs (AMD EPYC).", "pydefect, finite-size charge corrections, 8 runs: 2 to 3 s each on 4 vCPUs, summing to 22 s.", "Its runs, timed or not, include those on the perfect crystal, and the semilocal search for the defect's structures."]}}